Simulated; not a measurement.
{"material": "amorphous SiO₂/largely crystalline HfO₂ with an oxide layer of 75% Ti and 25% Yb", "family": "dipole layers between amorphous silica and largely crystalline hafnia", "design": {"dopant": "Ti", "codopant": "Yb", "share": 25}, "added_cations_1e14_per_cm2": {"Ti": 5.44, "Yb": 1.81}, "method": "Learned potentials made this structure. NEP89 quenched the two films, and PET-MAD relaxed them, and then, with every mass set to 25 u, melted the middle of the stack at 5000 K, held it at 3200 K for 4.5 ps, cooled it to 1400 K in 9 ps and then to 100 K, and relaxed it. r²SCAN in VASP at 420 eV (PAW, Γ point, dipole correction) then relaxed it for up to 12 steps, towards 0.12 eV/Å. Atoms tagged 0 stayed where the potentials put them, and those tagged 2 moved as one body. A threshold shift is the vacuum step of a blank, which is the same stack with a layer of HfO₂, less this stack's. The learned potential is poor for open 4f shells, so it melted Lu in place of Yb, and only the DFT relaxation tells the two apart. There Yb is trivalent, with its 4f electrons held in the core, so their levels are left out of the gap. Our DFT code has no PAW file of Eu, Gd or Yb with 4f in the core, so VASP calculated these cells. The undoped ones are our DFT code's.", "check_against_measurements": "This method missed its check: for six elements, differences between mean shifts were 0.32 V off, where 0.25 was allowed and predicting no change gives 0.44. That supports a large change's direction, and not its size. The other quantities are unchecked. Measured with Ti alone, in other stacks: about +0.25 V for 1 nm of its oxide (Maeng et al., Applied Physics Letters 96, 082905, 2010). No measured shift was compared for Yb.", "limits": "There is no silicon channel, gate metal or fixed charge, and the layer was put at the interface by hand. The potentials have no explicit long-range electrostatics. PET-MAD's energies favour large dipoles more than r²SCAN's do, so it probably exaggerates differences between layers. The slab's free faces can set its gap. The melt's height is fixed by an assumed volume for each oxide, which the added thickness mostly repeats.", "note": "This is one small glass. Its step scatters from glass to glass by 0.6 to 1.2 V, depending on the layer, so only the mean of many is a prediction. A state's shares are of its weight inside VASP's PAW spheres, and another division would give other shares.", "zero_of_the_shifts": "The blank only adds HfO₂ to HfO₂, which should shift nothing, yet its vacuum step lies 0.26 ± 0.05 V from that of the stack with no layer, for an unknown cause. So the zero of these shifts is unsure by about that much, and those from the blank were mostly more negative than the measured ones. This layer's mean shift is negative from the blank and positive from the stack with no layer, so the calculation doesn't show which way it moves a threshold.", "threshold_shift_of_all_cells_V": {"mean": -0.087, "standard_error": 0.07, "cells": 126, "mean_from_the_stack_with_no_layer": 0.182}, "r2SCAN": {"vacuum_step_hafnia_less_silica_eV": -1.366, "slab_gap_eV": 3.296, "highest_filled_state_shares": {"O": 0.89, "Si": 0.0, "Hf": 0.04, "Ti": 0.02, "Yb": 0.05}, "lowest_empty_state_shares": {"O": 0.1, "Si": 0.01, "Hf": 0.04, "Ti": 0.86, "Yb": 0.0}, "threshold_shift_V": -0.253, "largest_force_left_eV_per_angstrom": 0.102, "dopants": {"Ti": {"effective_coordination_number": 4.14, "oxygen_bond_angstrom": 1.856, "share_of_its_oxygens_on_Si": 0.45, "share_of_its_oxygens_on_Hf": 0.32}, "Yb": {"effective_coordination_number": 5.07, "oxygen_bond_angstrom": 2.201, "share_of_its_oxygens_on_Si": 0.45, "share_of_its_oxygens_on_Hf": 0.45}}, "Si_O_Si_bridges": 40, "oxygens_on_one_Si": 16, "O_O_bonds": 0}, "structure_from_the_learned_potentials": {"cell_angstrom": [10.5, 10.5, 29.0], "elements": "O O O O O O Si Si O Si Si O Si Si O O O Si O O O O O Si O Si O O O O O O Si O O Si Si Si O Si O O O O Si O O O Si O O Si Si Si O Si O O O Si O Si O O O Si O O O Si O O O Hf O Hf O O Hf O O O O O Hf Hf O O O O O O Hf O Hf O O O O Hf O O O O O O Hf Hf Hf Hf O O Hf O O O Hf Hf O O O Hf O O O Hf Hf Hf O Hf O O O Hf Hf O O Hf O O O O O Hf Ti Ti O O Ti O Ti O O Ti O Yb O O Ti O O O O O O Yb O", "tags": "01001011010111000000111110000110010111011001010100001110001000111111111121122112221212221211211211112221111212112222212221212222212112111211211111111111111111111111111", "positions_angstrom": [[6.141, 8.973, 7.413], [8.774, 2.474, 13.082], [9.391, 1.949, 9.172], [10.166, 5.298, 6.366], [0.965, 7.758, 9.994], [6.963, 2.756, 8.525], [8.328, 3.195, 9.281], [9.802, 1.523, 12.204], [1.742, 6.793, 5.594], [4.22, 8.874, 10.7], [8.683, 5.002, 6.973], [8.938, 0.523, 11.239], [7.922, 3.681, 12.39], [6.29, 8.877, 12.934], [5.403, 3.307, 6.567], [3.148, 7.397, 7.771], [1.824, 9.548, 8.096], [3.17, 6.574, 6.367], [3.683, 3.306, 8.545], [4.172, 9.455, 9.162], [5.485, 9.456, 11.621], [8.207, 1.156, 15.474], [9.105, 6.999, 10.691], [3.829, 3.272, 10.211], [4.508, 7.279, 10.43], [0.199, 6.823, 6.117], [8.494, 9.266, 6.689], [4.538, 7.1, 5.638], [6.724, 8.22, 5.117], [4.668, 2.092, 10.862], [0.023, 2.674, 11.327], [7.877, 6.436, 6.751], [0.592, 8.653, 8.683], [2.396, 3.288, 10.976], [10.077, 9.801, 9.166], [9.035, 0.423, 9.626], [0.184, 6.75, 10.982], [8.818, 7.246, 16.192], [7.638, 0.006, 8.927], [7.865, 6.493, 11.582], [5.696, 1.19, 14.908], [3.407, 5.007, 6.618], [8.854, 4.558, 8.546], [0.624, 5.217, 10.688], [5.357, 8.448, 6.056], [8.447, 5.248, 12.543], [4.016, 9.436, 6.398], [5.228, 8.434, 14.065], [8.147, 7.855, 5.907], [7.968, 3.675, 6.287], [6.979, 1.038, 6.579], [7.304, 10.127, 7.4], [9.192, 1.721, 16.595], [5.23, 5.885, 10.007], [10.204, 3.004, 16.412], [4.506, 4.257, 7.534], [0.11, 7.644, 7.519], [5.345, 5.358, 8.447], [7.278, 7.669, 12.501], [3.329, 9.028, 7.846], [9.567, 7.525, 5.139], [6.842, 2.643, 6.915], [7.866, 3.408, 10.808], [7.172, 10.064, 13.634], [4.365, 3.276, 14.456], [6.943, 0.191, 15.147], [4.434, 4.706, 10.736], [2.893, 9.244, 11.575], [6.74, 5.965, 10.576], [1.038, 3.896, 11.545], [0.359, 6.996, 12.595], [1.651, 9.237, 14.545], [10.301, 3.541, 23.881], [3.419, 9.114, 18.145], [8.379, 7.456, 17.802], [10.3, 10.231, 22.356], [5.05, 9.113, 22.068], [6.809, 5.189, 20.138], [5.1, 6.522, 19.673], [5.049, 6.391, 21.869], [5.05, 3.861, 22.059], [6.798, 3.542, 23.878], [5.057, 2.445, 18.073], [8.55, 9.116, 22.063], [5.041, 1.241, 19.803], [6.8, 4.98, 22.349], [10.302, 6.347, 23.821], [10.298, 1.098, 23.832], [10.264, 7.748, 19.66], [1.549, 9.111, 22.064], [10.308, 5.253, 20.17], [3.366, 7.733, 19.629], [1.549, 7.639, 23.452], [3.358, 2.493, 20.006], [3.271, 3.876, 18.538], [8.551, 3.866, 22.067], [10.284, 0.552, 16.888], [3.488, 8.329, 16.255], [8.554, 4.869, 18.284], [6.785, 9.116, 18.441], [5.057, 1.14, 21.872], [8.55, 6.394, 21.866], [3.297, 8.787, 23.883], [7.339, 7.298, 15.512], [6.852, 7.701, 19.914], [3.116, 3.299, 16.559], [6.75, 3.818, 18.399], [1.55, 2.392, 23.457], [8.555, 6.461, 19.676], [5.049, 7.64, 23.455], [5.025, 6.003, 15.238], [10.137, 2.503, 19.893], [10.302, 4.978, 22.349], [3.3, 6.345, 23.825], [1.554, 6.388, 21.867], [10.298, 8.788, 23.88], [3.3, 10.225, 22.354], [10.397, 9.262, 18.195], [6.799, 6.348, 23.824], [6.8, 8.789, 23.881], [8.551, 1.146, 21.872], [1.603, 1.201, 19.826], [1.552, 3.859, 22.063], [1.526, 5.096, 18.284], [3.301, 3.539, 23.88], [3.301, 4.977, 22.35], [8.549, 7.644, 23.451], [5.051, 2.394, 23.454], [3.302, 1.097, 23.824], [8.525, 1.188, 19.774], [1.546, 1.139, 21.874], [6.376, 3.68, 16.259], [5.083, 10.238, 18.432], [6.8, 10.232, 22.356], [10.347, 3.87, 18.465], [10.384, 10.473, 20.144], [5.028, 5.003, 18.326], [8.55, 2.393, 23.458], [6.792, 10.443, 20.231], [3.535, 0.741, 16.457], [6.804, 1.099, 23.832], [0.392, 0.615, 12.949], [8.536, 10.093, 18.447], [1.539, 6.606, 19.654], [5.71, 4.387, 14.763], [0.287, 5.807, 13.997], [6.813, 2.46, 19.904], [8.328, 2.23, 17.909], [2.007, 10.146, 12.994], [1.53, 2.541, 18.303], [1.709, 7.965, 15.819], [3.285, 10.477, 20.237], [3.275, 5.28, 20.193], [4.566, 2.154, 16.224], [1.536, 7.884, 17.828], [1.622, 1.633, 16.398], [6.477, 3.659, 13.115], [3.11, 0.898, 13.436], [5.5, 7.668, 15.726], [10.079, 8.342, 16.239], [1.722, 10.349, 18.216], [0.922, 4.314, 13.137], [5.344, 7.701, 17.825], [1.671, 6.384, 14.986], [9.513, 5.994, 15.374], [4.919, 1.84, 12.915], [6.635, 9.617, 16.322]]}, "structure_after_r2SCAN": {"cell_angstrom": [10.5, 10.5, 29.0], "elements": "O O O O O O Si Si O Si Si O Si Si O O O Si O O O O O Si O Si O O O O O O Si O O Si Si Si O Si O O O O Si O O O Si O O Si Si Si O Si O O O Si O Si O O O Si O O O Si O O O Hf O Hf O O Hf O O O O O Hf Hf O O O O O O Hf O Hf O O O O Hf O O O O O O Hf Hf Hf Hf O O Hf O O O Hf Hf O O O Hf O O O Hf Hf Hf O Hf O O O Hf Hf O O Hf O O O O O Hf Ti Ti O O Ti O Ti O O Ti O Yb O O Ti O O O O O O Yb O", "tags": "01001011010111000000111110000110010111011001010100001110001000111111111121122112221212221211211211112221111212112222212221212222212112111211211111111111111111111111111", "positions_angstrom": [[6.141, 8.973, 7.413], [8.973, 2.472, 13.077], [9.391, 1.949, 9.172], [10.166, 5.298, 6.366], [1.044, 7.745, 9.956], [6.963, 2.756, 8.525], [8.34, 3.188, 9.261], [9.931, 1.495, 12.163], [1.742, 6.793, 5.594], [4.281, 8.827, 10.669], [8.683, 5.002, 6.973], [8.995, 0.517, 11.242], [8.073, 3.625, 12.366], [6.411, 8.733, 12.757], [5.403, 3.307, 6.567], [3.148, 7.397, 7.771], [1.824, 9.548, 8.096], [3.17, 6.574, 6.367], [3.683, 3.306, 8.545], [4.172, 9.455, 9.162], [5.561, 9.452, 11.538], [8.466, 0.788, 15.245], [9.249, 6.78, 10.516], [3.944, 3.203, 10.184], [4.615, 7.245, 10.426], [0.199, 6.823, 6.117], [8.494, 9.266, 6.689], [4.538, 7.1, 5.638], [6.724, 8.22, 5.117], [4.858, 2.029, 10.742], [0.135, 2.615, 11.23], [7.877, 6.436, 6.751], [0.592, 8.653, 8.683], [2.543, 3.102, 10.981], [10.077, 9.801, 9.166], [9.041, 0.426, 9.623], [0.324, 6.642, 10.887], [8.963, 6.939, 16.006], [7.638, 0.006, 8.927], [7.997, 6.362, 11.431], [5.926, 0.946, 14.74], [3.407, 5.007, 6.618], [8.854, 4.558, 8.546], [0.871, 5.138, 10.591], [5.357, 8.448, 6.056], [8.556, 5.193, 12.481], [4.016, 9.436, 6.398], [5.367, 8.211, 13.867], [8.147, 7.855, 5.907], [7.968, 3.675, 6.287], [6.979, 1.038, 6.579], [7.304, 10.127, 7.4], [9.364, 1.371, 16.422], [5.288, 5.83, 10.01], [10.37, 2.648, 16.239], [4.506, 4.257, 7.534], [0.11, 7.644, 7.519], [5.345, 5.358, 8.447], [7.422, 7.603, 12.244], [3.329, 9.028, 7.846], [9.567, 7.525, 5.139], [6.842, 2.643, 6.915], [7.952, 3.347, 10.8], [7.349, 9.849, 13.456], [4.529, 3.023, 14.291], [7.14, -0.094, 14.981], [4.487, 4.653, 10.742], [2.97, 9.129, 11.592], [6.825, 5.826, 10.491], [1.198, 3.794, 11.456], [0.447, 6.907, 12.498], [1.786, 9.396, 14.679], [10.499, 3.084, 23.613], [3.628, 8.735, 18.094], [8.475, 7.031, 17.598], [10.498, 9.774, 22.087], [5.248, 8.656, 21.8], [7.001, 4.757, 19.897], [5.298, 6.102, 19.448], [5.247, 5.934, 21.601], [5.248, 3.404, 21.791], [6.996, 3.085, 23.61], [5.254, 2.084, 17.87], [8.748, 8.659, 21.794], [5.25, 0.85, 19.559], [6.998, 4.523, 22.081], [10.5, 5.89, 23.552], [10.496, 0.641, 23.564], [10.446, 7.295, 19.383], [1.747, 8.654, 21.796], [10.519, 4.815, 19.933], [3.556, 7.279, 19.476], [1.747, 7.182, 23.184], [3.544, 2.039, 19.763], [3.452, 3.467, 18.321], [8.749, 3.409, 21.798], [10.45, 0.23, 16.817], [3.724, 8.143, 16.097], [8.762, 4.439, 18.076], [6.976, 8.702, 18.262], [5.256, 0.683, 21.603], [8.748, 5.936, 21.598], [3.495, 8.33, 23.615], [7.511, 7.01, 15.272], [7.043, 7.268, 19.71], [3.267, 2.952, 16.351], [6.942, 3.424, 18.191], [1.748, 1.935, 23.189], [8.746, 6.029, 19.434], [5.247, 7.183, 23.187], [5.113, 5.801, 15.103], [10.317, 2.054, 19.604], [10.5, 4.521, 22.081], [3.498, 5.888, 23.556], [1.752, 5.931, 21.598], [10.496, 8.331, 23.611], [3.498, 9.768, 22.086], [10.598, 8.908, 18.021], [6.997, 5.891, 23.555], [6.998, 8.332, 23.613], [8.749, 0.689, 21.603], [1.783, 0.809, 19.562], [1.75, 3.402, 21.794], [1.724, 4.72, 18.034], [3.499, 3.082, 23.612], [3.499, 4.52, 22.082], [8.747, 7.186, 23.183], [5.249, 1.937, 23.185], [3.5, 0.64, 23.556], [8.695, 0.779, 19.527], [1.744, 0.682, 21.606], [6.552, 3.425, 16.09], [5.294, 9.856, 18.218], [6.998, 9.774, 22.088], [10.582, 3.481, 18.226], [10.6, 10.036, 19.904], [5.205, 4.605, 18.122], [8.748, 1.936, 23.19], [6.984, 10.013, 19.994], [3.767, 0.418, 16.258], [7.002, 0.642, 23.564], [0.526, 0.589, 12.907], [8.724, 9.655, 18.259], [1.728, 6.179, 19.429], [5.82, 4.187, 14.647], [0.491, 5.694, 13.884], [6.996, 2.033, 19.699], [8.404, 1.804, 17.68], [2.122, 10.089, 12.98], [1.732, 2.161, 18.077], [1.955, 7.854, 15.702], [3.467, 10.014, 19.963], [3.444, 4.826, 19.959], [4.744, 1.857, 16.026], [1.775, 7.543, 17.649], [1.821, 1.161, 16.141], [6.612, 3.516, 13.023], [3.272, 0.824, 13.336], [5.658, 7.454, 15.544], [10.216, 8.045, 16.105], [1.939, 9.981, 17.956], [1.099, 4.202, 13.042], [5.496, 7.338, 17.656], [1.928, 6.342, 14.764], [9.723, 5.691, 15.248], [5.15, 1.64, 12.759], [6.813, 9.304, 16.128]]}, "run_times": ["melt and quench of 2 cells with the learned potential PET-MAD, 64 runs (167 atoms): 2,597 to 5,814 s each on 4 vCPUs (AMD EPYC, Intel Xeon).", "r²SCAN relaxation in VASP, 128 runs (167 atoms): 1,083 to 16,173 s each on 16 vCPUs (AMD EPYC, Intel Xeon).", "HSE06 single point in VASP, 4 runs (167 atoms): 1,856 to 2,210 s each on 16 vCPUs (AMD EPYC, Intel Xeon)."]}